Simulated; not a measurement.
{"series": "Wet etching by water, with 3 further water molecules: Si–GeH₃, with OH or F on the centre", "what_changes": "the number of F groups on the centre", "about": "These values are gathered from the members' own records, and the series may have further members that aren't given here. A pair of members is compared in the methods that have both. The methods disagree on it if two put it in opposite orders, each by more than any stated margin, and it's otherwise too close to tell if one is within that margin. Signs are counted likewise. A percentage is null where the mean size is within the margin. Agreement between methods doesn't show that they're right.", "quantities": [{"quantity": "the free-energy barrier at 25 °C, in kJ/mol, as the largest rise from the separate reactants, their complex or an intermediate", "methods_and_checks": ["Each cluster is a free molecule, whose name gives the bond that breaks after a dash, or as atoms 1 and 2 of its SMILES, and one step's rate isn't a film's etch rate. The functionals' values are def2-TZVPD single points by PySCF 2.15.1, in SMD water unless another continuum is named, on B3LYP-D4's structures, which a learned potential proposed, and with B3LYP-D4's vibrations. Any CCSD(T) is Psi4 1.11's DLPNO, with MP2's correction to the basis limit and ωB97M-V's solvation. The separate reactants are the cluster alone, and the etchant with its waters, each at 1 mol/L but for water, which is pure. Every method's barrier is along the path whose top is the lowest found by ωB97M-V, though it may start from a minimum beside that path, and every method's highest free energy is on that same path, which needn't be the lowest by the other methods. These calculations missed their check against measurements. ωB97M-V's barriers are 13 kJ/mol (17%) off on average for molecules in water, and order 49 of 53 clearly different pairs rightly, but its differences are about as far off as the measured ones are large. Against films' etch rates it's 27 kJ/mol (30%) off for Si, Ge and their compounds, and 44 (54%) too low for metals' oxides. It orders only 24 of 35 clear pairs of films rightly, and wrongly makes nitride faster than silica in dilute HF, and Ge slower than Si in H₂O₂."], "members": [{"member": "Si(OH)₃–GeH₃", "note": "Associative.", "ωB97M-V": 79.6, "PBE0-D3(BJ)": 76.4, "r²SCAN-D4": 69.3, "LC-ωPBE-D3(BJ)": 94.4, "ωB97M-V in C-PCM": 84.5}, {"member": "Si(OH)₂F–GeH₃", "note": "Associative.", "ωB97M-V": 70.9, "PBE0-D3(BJ)": 68.4, "r²SCAN-D4": 60.5, "LC-ωPBE-D3(BJ)": 86.5, "ωB97M-V in C-PCM": 78.7}, {"member": "Si(OH)F₂–GeH₃", "note": "Associative.", "ωB97M-V": 69.6, "PBE0-D3(BJ)": 67.7, "r²SCAN-D4": 58.0, "LC-ωPBE-D3(BJ)": 87.7, "ωB97M-V in C-PCM": 77.8}, {"member": "SiF₃–GeH₃", "note": "Associative.", "ωB97M-V": 76.2, "PBE0-D3(BJ)": 75.2, "r²SCAN-D4": 66.3, "LC-ωPBE-D3(BJ)": 94.3, "ωB97M-V in C-PCM": 86.2}], "agreement": {"margin": 4.0, "all methods": {"on_each_member's_sign": {"agree": 4, "disagree": 0}, "on_each_pair's_order": {"agree": 4, "disagree": 0, "too_close_to_tell": 2}}, "PBE0-D3(BJ) against ωB97M-V": {"on_each_member's_sign": {"agree": 4, "disagree": 0}, "on_each_pair's_order": {"agree": 4, "disagree": 0, "too_close_to_tell": 2}, "mean_difference": -2.15, "mean_absolute_difference_as_percent_of_the_mean_size": 2.9, "mean_absolute_difference_in_changes_between_members_as_percent_of_their_mean_size": 20.4}, "r²SCAN-D4 against ωB97M-V": {"on_each_member's_sign": {"agree": 4, "disagree": 0}, "on_each_pair's_order": {"agree": 4, "disagree": 0, "too_close_to_tell": 2}, "mean_difference": -10.6, "mean_absolute_difference_as_percent_of_the_mean_size": 14.2, "mean_absolute_difference_in_changes_between_members_as_percent_of_their_mean_size": 14.7}, "LC-ωPBE-D3(BJ) against ωB97M-V": {"on_each_member's_sign": {"agree": 4, "disagree": 0}, "on_each_pair's_order": {"agree": 4, "disagree": 0, "too_close_to_tell": 2}, "mean_difference": 16.7, "mean_absolute_difference_as_percent_of_the_mean_size": 22.5, "mean_absolute_difference_in_changes_between_members_as_percent_of_their_mean_size": 35.1}, "ωB97M-V in C-PCM against ωB97M-V": {"on_each_member's_sign": {"agree": 4, "disagree": 0}, "on_each_pair's_order": {"agree": 4, "disagree": 0, "too_close_to_tell": 2}, "mean_difference": 7.73, "mean_absolute_difference_as_percent_of_the_mean_size": 10.4, "mean_absolute_difference_in_changes_between_members_as_percent_of_their_mean_size": 44.5}}}, {"quantity": "the path's highest free energy above the separate reactants at 25 °C, in kJ/mol", "methods_and_checks": ["Each cluster is a free molecule, whose name gives the bond that breaks after a dash, or as atoms 1 and 2 of its SMILES, and one step's rate isn't a film's etch rate. The functionals' values are def2-TZVPD single points by PySCF 2.15.1, in SMD water unless another continuum is named, on B3LYP-D4's structures, which a learned potential proposed, and with B3LYP-D4's vibrations. Any CCSD(T) is Psi4 1.11's DLPNO, with MP2's correction to the basis limit and ωB97M-V's solvation. The separate reactants are the cluster alone, and the etchant with its waters, each at 1 mol/L but for water, which is pure. Every method's barrier is along the path whose top is the lowest found by ωB97M-V, though it may start from a minimum beside that path, and every method's highest free energy is on that same path, which needn't be the lowest by the other methods. These calculations missed their check against measurements. ωB97M-V's barriers are 13 kJ/mol (17%) off on average for molecules in water, and order 49 of 53 clearly different pairs rightly, but its differences are about as far off as the measured ones are large. Against films' etch rates it's 27 kJ/mol (30%) off for Si, Ge and their compounds, and 44 (54%) too low for metals' oxides. It orders only 24 of 35 clear pairs of films rightly, and wrongly makes nitride faster than silica in dilute HF, and Ge slower than Si in H₂O₂."], "members": [{"member": "Si(OH)₃–GeH₃", "ωB97M-V": 79.6, "PBE0-D3(BJ)": 76.4, "r²SCAN-D4": 69.3, "LC-ωPBE-D3(BJ)": 94.4, "ωB97M-V in C-PCM": 84.5}, {"member": "Si(OH)₂F–GeH₃", "ωB97M-V": 70.9, "PBE0-D3(BJ)": 68.4, "r²SCAN-D4": 60.5, "LC-ωPBE-D3(BJ)": 86.5, "ωB97M-V in C-PCM": 78.7}, {"member": "Si(OH)F₂–GeH₃", "ωB97M-V": 69.6, "PBE0-D3(BJ)": 67.7, "r²SCAN-D4": 58.0, "LC-ωPBE-D3(BJ)": 87.7, "ωB97M-V in C-PCM": 77.8}, {"member": "SiF₃–GeH₃", "ωB97M-V": 76.2, "PBE0-D3(BJ)": 75.2, "r²SCAN-D4": 66.3, "LC-ωPBE-D3(BJ)": 94.3, "ωB97M-V in C-PCM": 86.2}], "agreement": {"margin": 4.0, "all methods": {"on_each_member's_sign": {"agree": 4, "disagree": 0}, "on_each_pair's_order": {"agree": 4, "disagree": 0, "too_close_to_tell": 2}}, "PBE0-D3(BJ) against ωB97M-V": {"on_each_member's_sign": {"agree": 4, "disagree": 0}, "on_each_pair's_order": {"agree": 4, "disagree": 0, "too_close_to_tell": 2}, "mean_difference": -2.15, "mean_absolute_difference_as_percent_of_the_mean_size": 2.9, "mean_absolute_difference_in_changes_between_members_as_percent_of_their_mean_size": 20.4}, "r²SCAN-D4 against ωB97M-V": {"on_each_member's_sign": {"agree": 4, "disagree": 0}, "on_each_pair's_order": {"agree": 4, "disagree": 0, "too_close_to_tell": 2}, "mean_difference": -10.6, "mean_absolute_difference_as_percent_of_the_mean_size": 14.2, "mean_absolute_difference_in_changes_between_members_as_percent_of_their_mean_size": 14.7}, "LC-ωPBE-D3(BJ) against ωB97M-V": {"on_each_member's_sign": {"agree": 4, "disagree": 0}, "on_each_pair's_order": {"agree": 4, "disagree": 0, "too_close_to_tell": 2}, "mean_difference": 16.7, "mean_absolute_difference_as_percent_of_the_mean_size": 22.5, "mean_absolute_difference_in_changes_between_members_as_percent_of_their_mean_size": 35.1}, "ωB97M-V in C-PCM against ωB97M-V": {"on_each_member's_sign": {"agree": 4, "disagree": 0}, "on_each_pair's_order": {"agree": 4, "disagree": 0, "too_close_to_tell": 2}, "mean_difference": 7.73, "mean_absolute_difference_as_percent_of_the_mean_size": 10.4, "mean_absolute_difference_in_changes_between_members_as_percent_of_their_mean_size": 44.5}}}, {"quantity": "the free energy of the whole reaction with the neutral reagent, between separate molecules with no explicit water at 25 °C, in kJ/mol", "methods_and_checks": ["Each cluster is a free molecule, whose name gives the bond that breaks after a dash, or as atoms 1 and 2 of its SMILES, and one step's rate isn't a film's etch rate. The functionals' values are def2-TZVPD single points by PySCF 2.15.1, in SMD water unless another continuum is named, on B3LYP-D4's structures, which a learned potential proposed, and with B3LYP-D4's vibrations. Any CCSD(T) is Psi4 1.11's DLPNO, with MP2's correction to the basis limit and ωB97M-V's solvation. The separate reactants are the cluster alone, and the etchant with its waters, each at 1 mol/L but for water, which is pure.", "Against eight measured equilibria, ωB97M-V's net reactions are 28 kJ/mol (109%) too favourable for the four in which HF replaces a borate's OH, and 6 (47%) off on average for the rest."], "members": [{"member": "Si(OH)₃–GeH₃", "ωB97M-V": -111.5, "PBE0-D3(BJ)": -96.2, "r²SCAN-D4": -108.9, "LC-ωPBE-D3(BJ)": -103.1, "CCSD(T)": -108.7, "ωB97M-V in C-PCM": -115.7}, {"member": "Si(OH)₂F–GeH₃", "ωB97M-V": -109.7, "PBE0-D3(BJ)": -95.3, "r²SCAN-D4": -108.1, "LC-ωPBE-D3(BJ)": -101.3, "CCSD(T)": -108.3, "ωB97M-V in C-PCM": -115.2}, {"member": "Si(OH)F₂–GeH₃", "ωB97M-V": -108.0, "PBE0-D3(BJ)": -95.1, "r²SCAN-D4": -109.6, "LC-ωPBE-D3(BJ)": -99.6, "CCSD(T)": -108.0, "ωB97M-V in C-PCM": -114.9}, {"member": "SiF₃–GeH₃", "ωB97M-V": -101.2, "PBE0-D3(BJ)": -88.8, "r²SCAN-D4": -103.5, "LC-ωPBE-D3(BJ)": -93.2, "CCSD(T)": -102.6, "ωB97M-V in C-PCM": -110.0}], "agreement": {"margin": 4.0, "all methods": {"on_each_member's_sign": {"agree": 4, "disagree": 0}, "on_each_pair's_order": {"agree": 3, "disagree": 0, "too_close_to_tell": 3}}, "PBE0-D3(BJ) against ωB97M-V": {"on_each_member's_sign": {"agree": 4, "disagree": 0}, "on_each_pair's_order": {"agree": 3, "disagree": 0, "too_close_to_tell": 3}, "mean_difference": 13.8, "mean_absolute_difference_as_percent_of_the_mean_size": 12.8, "mean_absolute_difference_in_changes_between_members_as_percent_of_their_mean_size": 31.3}, "r²SCAN-D4 against ωB97M-V": {"on_each_member's_sign": {"agree": 4, "disagree": 0}, "on_each_pair's_order": {"agree": 3, "disagree": 0, "too_close_to_tell": 3}, "mean_difference": 0.075, "mean_absolute_difference_as_percent_of_the_mean_size": 1.9, "mean_absolute_difference_in_changes_between_members_as_percent_of_their_mean_size": 54.9}, "LC-ωPBE-D3(BJ) against ωB97M-V": {"on_each_member's_sign": {"agree": 4, "disagree": 0}, "on_each_pair's_order": {"agree": 3, "disagree": 0, "too_close_to_tell": 3}, "mean_difference": 8.3, "mean_absolute_difference_as_percent_of_the_mean_size": 7.7, "mean_absolute_difference_in_changes_between_members_as_percent_of_their_mean_size": 3.7}, "CCSD(T) against ωB97M-V": {"on_each_member's_sign": {"agree": 4, "disagree": 0}, "on_each_pair's_order": {"agree": 3, "disagree": 0, "too_close_to_tell": 3}, "mean_difference": 0.7, "mean_absolute_difference_as_percent_of_the_mean_size": 1.3, "mean_absolute_difference_in_changes_between_members_as_percent_of_their_mean_size": 42.9}, "ωB97M-V in C-PCM against ωB97M-V": {"on_each_member's_sign": {"agree": 4, "disagree": 0}, "on_each_pair's_order": {"agree": 3, "disagree": 0, "too_close_to_tell": 3}, "mean_difference": -6.35, "mean_absolute_difference_as_percent_of_the_mean_size": 5.9, "mean_absolute_difference_in_changes_between_members_as_percent_of_their_mean_size": 46.6}}}]}